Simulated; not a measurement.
{"formula": "Rb4CoO4", "space_group": "P4_2/nmc", "property": "electric field gradients and quadrupole couplings", "method": {"name": "r²SCAN+U (U = 2.3 eV on Co)", "program": "dft", "known_error": "In our tests on 74 crystals, none a known magnet or with a U, 83 quadrupole couplings lay typically 10% from the measured ones, but small ones can be far off, and in four salts with nearly degenerate d orbitals Fe's Mössbauer splittings were mostly 1.6 to 3 times too large."}, "notes": ["The gradients are for atoms at rest. Vzz is the tensor's principal value of largest size. A coupling is the size of eQVzz/h, for the isotope's tabulated quadrupole moment Q (Stone, IAEA, INDC(NDS)-0833, 2021).", "The gradients are those of the magnetic state, whose order, uneven filling of the orbitals or slight distortion can give a site a gradient or an asymmetry that the structure's symmetry forbids. Where it makes a site's atoms differ, the largest is given. An NQR line leaves out the hyperfine field of that order, which would split it.", "The remaining notes are on the crystal's structure and ground state.", "In our tests on oxides, the gap in r²SCAN with a U missed measured ones by 0.5 eV on average, and was about as often too wide as too narrow.", "r²SCAN+U can choose the wrong magnetic order, or give one to a crystal that really has none."], "structure": {"origin_choice": 2, "cell": {"a": 7.728, "c": 6.09}, "sites": [["Rb", "8g", 0.25, 0.0324, 0.6176], ["Co", "2a", 0.75, 0.25, 0.75], ["O", "8g", 0.25, 0.558, 0.0782]], "relaxed_in": "r²SCAN+U (U = 2.3 eV on Co)", "starting_structure": "a calculated one from the Alexandria database"}, "values": {"sites": {"Rb": {"Vzz_1e21_V_per_m2": 4.62, "asymmetry": 0.56, "isotope": "87Rb", "quadrupole_coupling_size_MHz": 14.9, "highest_NQR_line_MHz": 7.83}, "Co": {"Vzz_1e21_V_per_m2": 0.1, "asymmetry": 0.0, "Vzz_axis": "along c", "isotope": "59Co", "quadrupole_coupling_size_MHz": 1.01, "highest_NQR_line_MHz": 0.217}, "O": {"Vzz_1e21_V_per_m2": 4.06, "asymmetry": 0.23, "isotope": "17O", "quadrupole_coupling_size_MHz": 2.51, "highest_NQR_line_MHz": 0.746}}}, "ground_state": {"method": "r²SCAN+U", "program": "dft", "energy_above_hull_meV_per_atom": 23, "magnetic_order": "antiferromagnetic"}, "notes_on_the_results": {"notes": ["By Löwdin's projections, Co's d orbitals hold 6.92 electrons, and dxy + dx²−y² − (dxz + dyz)/2 − dz² is −0.01, with z along the axis of Vzz. These counts move charge from anions to cations, so they compare only between sites with like neighbours, and to about 0.03 electron. A positive imbalance makes Vzz more positive, but uneven p orbitals, which aren't counted, often outweigh it.", "The remaining notes are on the crystal's structure and ground state.", "The crystal lies 23 meV per atom above another structure of this formula, one built by analogy with a form of Rb₄SiO₄, in space group P2_1/c."]}, "run_times": {"this_property": ["r²SCAN+U single point with electric field gradients (18 atoms, 108 k-points, spin-polarised): 44 s on 16 vCPUs (Intel Xeon).", "r²SCAN+U single point (18 atoms, 108 k-points, spin-polarised): 79 s on 16 vCPUs (Intel Xeon).", "Together these used 33 vCPU-minutes."]}}